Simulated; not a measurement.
{"formula": "K2Ca2(CO3)3", "space_group": "R3", "property": "elastic stiffness", "method": {"name": "r²SCAN, from the stresses under strains of about 1% with the atoms relaxed, at 0 K", "program": "dft", "known_error": "In our tests of r²SCAN on semiconductors and insulators without moments, the bulk modulus was typically 6% from the measured one (167 crystals), and the shear modulus 4%, mostly too high (57)."}, "notes": ["The constants are the independent ones, in Voigt's notation, with x along a and y in the plane of a and b.", "The first three moduli are a polycrystal's, as Hill's means of Reuss's and Voigt's bounds, and they give the sound speeds and the Debye temperature. The hydrostatic bulk modulus is a single crystal's, in the limit of zero pressure. The minimum conductivity is Cahill's estimate of what vibrations alone would carry in the same solid fully disordered, at high temperature, and isn't the crystal's.", "An elastically stable crystal can still have unstable vibrations.", "The remaining notes are on the crystal's structure and ground state.", "The gap in r²SCAN is typically 20 to 30% too narrow, by our tests."], "structure": {"cell": {"a": 13.024, "c": 8.598}, "sites": [["K", "3a", 0, 0, 0], ["K", "9b", 0.0175, 0.4361, 0.7522], ["Ca", "3a", 0, 0, 0.4236], ["Ca", "9b", 0.0603, 0.6033, 0.3038], ["C", "9b", 0.141, 0.668, 0.9262], ["C", "9b", 0.1945, 0.474, 0.4108], ["O", "9b", 0.0042, 0.7286, 0.1714], ["O", "9b", 0.0364, 0.2404, 0.7752], ["O", "9b", 0.0735, 0.8538, 0.3718], ["O", "9b", 0.1615, 0.0673, 0.6064], ["O", "9b", 0.1623, 0.0836, 0.2345], ["O", "9b", 0.2013, 0.7453, 0.515]], "relaxed_in": "r²SCAN", "starting_structure": "a measured one from the Crystallography Open Database"}, "values": {"bulk_modulus_GPa": 50.0, "shear_modulus_GPa": 19.6, "young_modulus_GPa": 52.1, "poisson_ratio": 0.33, "elastically_stable": true, "elastic_constants_GPa": {"C11": 69.4, "C12": 38.8, "C13": 38.6, "C33": 79.9, "C44": 27.2, "C14": -5.0, "C15": -0.7}, "density_g_per_cm3": 2.67, "hydrostatic_bulk_modulus_GPa": 49.9, "bulk_modulus_bounds_GPa": [49.9, 50.1], "shear_modulus_bounds_GPa": [18.5, 20.8], "universal_anisotropy_index": 0.62, "bulk_over_shear_modulus": 2.55, "young_moduli_along_x_y_z_GPa": [40.9, 40.9, 52.4], "linear_compressibilities_along_x_y_z_per_TPa": [7.29, 7.29, 5.47], "longitudinal_sound_speed_km_per_s": 5.34, "transverse_sound_speed_km_per_s": 2.71, "mean_sound_speed_km_per_s": 3.04, "debye_temperature_K": 383, "minimum_lattice_thermal_conductivity_W_per_m_K": 1.1}, "ground_state": {"method": "r²SCAN", "program": "dft", "energy_above_hull_meV_per_atom": 7, "magnetic_order": "none"}, "run_times": {"this_property": ["r²SCAN relaxation in a fixed cell for the elastic constants, 5 runs (32 atoms, 54 k-points): from 21 s (4 steps) to 73 s (6 steps) on 16 vCPUs (AMD EPYC), summing to 4.5 min."]}}